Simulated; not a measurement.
{"film": "amorphous In–Ga–Zn oxide (In:Ga:Zn = 5:1:6)", "defect": "one added H", "method": "Plane-wave PAW DFT in VASP 6.6.1, with the potentials In_d, Ga_d_GW, Zn, O and H, at 450 eV, in a periodic amorphous cell of about 72 metal atoms, made self-consistent at the one k-point (¼, ¼, ¼). Each run begins with a rough one in PBEsol, which in a charged cell gives a BRMIX warning, as it starts from neutral atoms. Every run is a single point at a structure that r²SCAN relaxed in our DFT code, in a cell that a learned potential had quenched. A defect's structure is a minimum from a search about one site. It needn't be the lowest there, nor its charge the stable one. The cell has one defect for about 100 O, and a uniform background cancels any charge. Its O are matched to the perfect film's by the least movement, which also names any vacant site, and a distance from the defect is from the nearest of that site and its H. r²SCAN and LAK are meta-GGAs, and HSE06 is a screened hybrid. A quadrupole coupling, as NMR sees it, is C_Q = eQV_zz/h, where V_zz is the largest principal value in size of the electric field gradient at the nucleus, with the atoms at rest and no spin. η is that tensor's asymmetry, from 0 to 1, and near 1 the sign of C_Q means little. Q is 2.85783 for ²H, −25.58 for ¹⁷O, 772 for ¹¹⁵In, 107 for ⁷¹Ga and 122 for ⁶⁷Zn, in mb (Pyykkö, Mol. Phys. 116, 1328, 2018), the last good to 8%. The cores are frozen, so their polarisation is left out. The atoms described are any H, any hydroxyl's O, the nearest metal to any H on metal and, where electrons are trapped, the nearby metal or pair of metals whose spheres gain most s electrons in r²SCAN. Beside an H, those must also match the metals that hold the electrons in our DFT code. If that leaves no O or no metal, the most changed one is added, which is that within 4 Å whose 1s level the defect moves most, up or down. In, Ga and Zn count as bonded to O within 2.65, 2.35 and 2.5 Å, and to H within 2.45, 2.2 and 2.25, and H to O within 1.3.", "film's_making": "The film is modelled by 7 cubic, periodic and stoichiometric cells of 162 atoms, with no surface and no hydrogen of their own. A learned potential cooled each from a melt, at 10 K/ps from 1,900 to 700 K, at no pressure. 1 more of this film's cells was dropped for beginning to crystallise. r²SCAN relaxed the cells to zero pressure, though a cube keeps a shear stress of about 1 GPa, and aged them: it put a vacancy (neutral, and +2) or a proton at each O, or a hydride beside each metal atom, relaxed, undid that and relaxed again, and kept any form that was over 0.04 eV lower with no O–O or metal–metal bond. A wider search can still find lower ones. A sputtered or ALD film isn't made so, and its structure may differ.", "known_errors": "Against PySCF's r²SCAN with all electrons in 11 small molecules, the gradients at In, Ga and Zn were on average 10 to 12% too small with the usual potentials, and 2 to 4% with semicore ones, which free the next s and p shells. With either they were about 4% too small at O, and 3% too large at H. In four cells of amorphous InGaZnO₄, semicore potentials raised In's by 10%, Ga's by 9% and Zn's by 4%. No value here is corrected for that. In five defects' cells with the usual potentials, a cutoff of 600 eV or four k-points moved an element's in r²SCAN by under 1% on average. No larger cell was tried, and no second code has repeated a film.", "lab_check": "Against seven measured couplings of Zn, Ga and O in crystalline oxides and hydroxides, r²SCAN's median miss was 20%, which misses our bar of 15%, LAK's 20% and HSE06's 18%. r²SCAN's were 20 to 26% too small at three Ga, 43% at the one Zn, and up to 17% too large at three O. With semicore potentials, which we tried afterwards, its median miss was 18%. We found none at In or H, or in a film.", "series": "Quadrupole couplings: added H atoms in amorphous In–Ga–Zn oxide (In:Ga:Zn = 5:1:6)", "cell": {"name": "cell 6, site 133", "atoms_with_no_defect": "In30 Ga6 Zn36 O90", "side_Å": 12.75, "film's_density_g/cm³": 6.14}, "charge": "−1", "hydrogen_is": "a hydroxyl", "atoms_within_4_Å_of_the_defect_or_described_below,_by_their_numbers_in_this_cell,_xyz_in_Å": "H 162: 0.00 0.00 0.00; O 133: 0.44 0.58 -0.69; O 73: -0.48 -0.81 1.28; In 9: -0.24 -0.31 -2.56; In 20: 2.54 0.57 -0.27; O 81: -0.96 -2.05 -1.34; In 19: 0.12 2.37 1.16; Ga 32: -0.91 -2.48 0.45; Zn 71: 1.37 -1.53 2.08; O 113: -2.25 0.45 -1.95; O 155: -1.83 2.42 0.36; In 23: -3.01 0.65 0.13; Ga 31: -1.27 -0.08 2.81; O 83: 2.12 2.06 1.10; O 161: 0.19 1.16 3.01; O 108: 2.94 -1.06 1.02; O 159: 0.45 -3.23 1.57; O 142: 2.98 0.29 -2.26; O 119: 2.03 -3.08 -0.92; Zn 49: 0.58 -3.14 -2.23; O 127: 1.31 -1.69 -3.28; In 10: -4.19 -1.89 1.13", "about_this_form": ["In r²SCAN this form's highest filled level lies over the conduction edge or within 0.3 eV of it, so in a larger cell the band may take its electrons.", "Its H is bonded as at charge +1, and metals nearby trap the two further electrons. Except in Ga-rich films with no In, such forms nearly always lie over their site's form at +1 in HSE06, even with the Fermi level at the conduction edge.", "The film doesn't go back once this defect is undone, so its changes include a lasting rearrangement."], "nuclei": [{"nucleus": "²H of atom 162", "is": "a hydroxyl's H", "neighbours_(and_how_many_O_each_metal_has)": "nearest O at 1.003 and 1.59 Å; its O has In at 2.14 Å (5 O), In at 2.18 Å (6 O), In at 2.59 Å (6 O)", "C_Q_MHz": {"r²SCAN": 0.183, "LAK": 0.179, "HSE06": 0.183}, "η": {"r²SCAN": 0.06, "LAK": 0.06, "HSE06": 0.06}}, {"nucleus": "¹⁷O of atom 133", "is": "a hydroxyl's O", "neighbours_(and_how_many_O_each_metal_has)": "In at 2.14 Å (5 O), In at 2.18 Å (6 O), In at 2.59 Å (6 O); H at 1.003 Å", "from_the_defect_Å": 1.0, "in_the_perfect_film": "In at 2.09 Å (6 O), In at 2.10 Å (6 O), In at 2.23 Å (6 O)", "moved_from_there_Å": 0.06, "in_the_perfect_film_in_r²SCAN": {"C_Q_MHz": 4.58, "η": 0.82}, "C_Q_MHz": {"r²SCAN": -3.75, "LAK": -4.05, "HSE06": -3.75}, "η": {"r²SCAN": 0.91, "LAK": 0.75, "HSE06": 0.98}}, {"nucleus": "¹¹⁵In of atom 23", "is": "a metal with a share of the trapped electrons", "neighbours": "O at 2.10, 2.14 and 2.22 Å; nearest metal In at 2.98 Å", "from_the_defect_Å": 3.08, "in_the_perfect_film": "O at 2.05, 2.08, 2.09, 2.14 and 2.39 Å; nearest metal In at 3.27 Å", "moved_from_there_Å": 0.43, "s_electrons_gained_in_r²SCAN": 0.17, "in_the_perfect_film_in_r²SCAN": {"C_Q_MHz": -121, "η": 0.57}, "C_Q_MHz": {"r²SCAN": 225, "LAK": 234, "HSE06": 241}, "η": {"r²SCAN": 0.8, "LAK": 0.93, "HSE06": 0.87}}, {"nucleus": "¹¹⁵In of atom 10", "is": "a metal with a share of the trapped electrons", "neighbours": "O at 2.12, 2.15, 2.16, 2.22 and 2.52 Å; nearest metal Zn at 2.94 Å", "from_the_defect_Å": 4.73, "in_the_perfect_film": "O at 2.09, 2.11, 2.16, 2.17, 2.31 and 2.40 Å; nearest metal Zn at 2.90 Å", "moved_from_there_Å": 0.22, "s_electrons_gained_in_r²SCAN": 0.06, "in_the_perfect_film_in_r²SCAN": {"C_Q_MHz": -158, "η": 0.89}, "C_Q_MHz": {"r²SCAN": 227, "LAK": 231, "HSE06": 240}, "η": {"r²SCAN": 0.8, "LAK": 0.72, "HSE06": 0.8}}], "other_atoms_within_4_Å": {"columns": "the atom (and its neighbours), its distance from the defect in Å, C_Q in MHz in the perfect film in r²SCAN, the same here in r²SCAN, LAK and HSE06, and η here in r²SCAN", "rows": ["O 73 (Ga2Zn, was In2Ga2) 1.59 3.03 -3.30 -3.17 -3.44 0.69", "In 9 (6 O) 2.59 -138 127 126 133 0.67", "In 20 (5 O, was 6 O) 2.62 249 -214 -212 -225 0.69", "O 81 (In2GaZn) 2.63 3.49 3.61 3.45 3.71 0.59", "In 19 (6 O) 2.64 -202 -323 -322 -341 0.65", "Ga 32 (4 O) 2.68 25.1 20.3 20.5 20.9 0.74", "Zn 71 (4 O) 2.93 19.7 25.5 26.0 25.8 0.50", "O 113 (In4) 3.01 3.14 2.96 2.76 3.14 0.83", "O 155 (In2Zn2) 3.05 -2.50 2.79 2.62 2.93 0.84", "Ga 31 (4 O) 3.09 -9.1 22.5 22.7 23.4 0.93", "O 83 (In3) 3.16 4.90 5.72 5.35 5.97 0.51", "O 161 (In2GaZn, was InGaZn) 3.23 3.05 2.39 2.30 2.51 0.62", "O 108 (InZn3) 3.29 -2.25 2.17 2.09 2.28 0.49", "O 159 (In2GaZn, was InGaZn) 3.62 3.10 1.42 1.39 1.49 0.56", "O 142 (In4, was In3) 3.75 2.80 2.75 2.58 2.90 0.68", "O 119 (In2Zn2) 3.80 6.41 5.62 5.27 5.88 0.23", "Zn 49 (4 O, was 5 O) 3.89 14.0 -15.4 -15.7 -16.2 0.90", "O 127 (In3Zn) 3.92 3.20 2.82 2.64 2.99 0.58"]}, "run_times": ["r²SCAN ground state, with core levels and field gradients, in VASP, 2 runs (162 to 163 atoms): 634 to 804 s each on 16 vCPUs (AMD EPYC, Intel Xeon).", "LAK ground state, with core levels and field gradients, in VASP (163 atoms): 553 s on 16 vCPUs (AMD EPYC).", "HSE06 ground state, with core levels and field gradients, in VASP (163 atoms): 2,877 s on 16 vCPUs (AMD EPYC)."]}